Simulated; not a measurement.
{"molecule": "BMe2Br", "what": "The cross section and rate for the ionisation of bromodimethylborane by electrons, with its polarisability, in the gas", "formula": "C2H6BBr", "ligands": {"Me": "methyl"}, "about": "Each species is calculated as one molecule in vacuum, in its lowest form found. Molecules are chosen to fill series, and some have never been made.", "series": ["The ions of MMe2Br, in the gas", "The ions of BBrX2, in the gas", "The ions of BMe2X, in the gas", "The ions of BMeₙBr, in the gas", "The ions of BMe₃₋ₙBrₙ, in the gas"], "method": {"structure": "The lowest form found of the neutral, a singlet, from starts that the learned potential OrbMol-v2 proposed. It was relaxed in ωB97X-D3(BJ), in PySCF.", "cross_section": "The binary-encounter-Bethe (BEB) model of Kim and Rudd (Phys. Rev. A 50, 3954), a formula with no fitted constant, on the binding and kinetic energies of Hartree–Fock orbitals from PySCF 2.15.1. Those are in def2-TZVP. The level with the largest share (94%) of the orbital that ωB97X-D3(BJ)'s ion lacks is moved to ωB97M-V's vertical ionisation energy, as is any that lies above that, and the others keep Hartree–Fock's energies, which are often too deep. The rates depend strongly on those levels, so they're rougher than the peak. It's the total over all the ions that a collision gives, but leaves out excitation followed by autoionisation. Orbitals of like energies are listed together. Atoms beyond Ne have that basis uncontracted, and SBKJC core potentials, after Huo and Kim (Chem. Phys. Lett. 319, 576). Ionisation from those cores is left out.", "on_G₀W₀'s_levels": "The same sum, on ωB97X-D3(BJ)'s orbitals in that basis, with their binding energies from PySCF's G₀W₀ (density-fitted, by analytic continuation), and with no level moved. Each estimates a band of the photoelectron spectrum, without spin–orbit coupling, though beyond about 20 eV a real band often breaks up into satellites. Levels that DFT puts deeper than 40 eV only keep DFT's energies, and are marked so. A level's make-up is Löwdin's, in the free atoms' orbitals.", "dipole_and_polarisability": "ωB97M-V without its VV10 term, in PySCF, with all electrons in x2c-TZVPPall and diffuse functions. The polarisability is the electronic part alone, from the dipole in small static fields."}, "checks_against_measurements": ["On 13 measured peak cross sections of main-group molecules (etchants, CO2 and halides of Si, Ga, Ge and Sn), BEB on Hartree–Fock's levels is off by a mean of 1.54 Å² (20.6%), and it misses the limits that were set beforehand (20% in values, 50% in their differences, and 85% of those with the right sign). Its mean signed error is -9.8%, and its largest is 3.71 Å². Its differences between related molecules are 38% off, and 10 of the 11 that are clearly not zero have the right sign. On those 13, BEB on G₀W₀'s levels is off by 22.7%, and misses the limits too. On 7 more (alcohols, oxides of nitrogen and C2H2), which are too few to judge, the two are off by 12.5% and 20.6%, or 16.1% and 19.5% with a rough value for SiMe4.", "The rates, and the cross sections away from the peak, aren't checked.", "On 240 measured photoelectron bands up to 20 eV, of 50 small closed-shell molecules with no metal (matched in order), G₀W₀ is off by a mean of 0.24 eV (1.6%) and at most 1.0 eV, which passes the limit of 3% that was set beforehand. On 58 measured first bands of closed shells, many with heavy atoms, G₀W₀ is off by a mean of 0.15 eV (1.3%) and at most 0.5 eV, which passes the limit of 3% that was set beforehand. Radicals' aren't checked.", "On 16 measured polarisabilities (of hydrides, halides, three metallocenes and OsO4), ωB97M-V is off by a mean of 0.31 Å³ (3.6%), which passes the limit of 6% that was set beforehand, as do its trends. It had no case like this one, so this counts as unchecked."], "vertical_ionisation_energy_eV": {"ωB97M-V": 10.19, "PBE0-D3(BJ)": 10.05, "r²SCAN-D4": 9.94, "B2GP-PLYP-D3(BJ)": 10.23, "CCSD(T)": 10.31}, "Hartree–Fock_orbitals_[binding_eV,kinetic_eV,electrons]": [[10.8, 21.4, 2, "moved to the ionisation energy"], [11.4, 17.8, 2], [12.5, 25.6, 2], [13.3, 30.4, 2], [14.8, 26.0, 2], [15.5, 24.7, 4], [16.0, 23.8, 2], [17.2, 29.5, 2], [25.6, 34.1, 2], [26.4, 30.1, 2], [28.4, 16.7, 2], [208.2, 296.8, 2], [305.0, 435.8, 4]], "BEB_cross_section_Å²": {"12 eV": 0.372, "15 eV": 1.55, "20 eV": 4.33, "30 eV": 8.12, "50 eV": 11.1, "70 eV": 11.5, "100 eV": 11.0, "200 eV": 8.52, "500 eV": 4.88, "1000 eV": 2.93}, "its_peak": {"eV": 69, "Å²": 11.5}, "BEB_rate_coefficient_for_Maxwellian_electrons_m³_per_s": {"kT = 2 eV": {"value": 2.4e-16, "with_the_methods'_highest_and_lowest_ionisation_energies": [2.3e-16, 2.7e-16]}, "kT = 3 eV": {"value": 2.2e-15, "with_the_methods'_highest_and_lowest_ionisation_energies": [2.1e-15, 2.3e-15]}, "kT = 5 eV": {"value": 1.5e-14, "with_the_methods'_highest_and_lowest_ionisation_energies": [1.5e-14, 1.6e-14]}, "kT = 10 eV": {"value": 8.1e-14, "with_the_methods'_highest_and_lowest_ionisation_energies": [8e-14, 8.2e-14]}}, "on_G₀W₀'s_levels": {"G₀W₀_levels_[binding_eV,kinetic_eV,electrons,make-up]": [[10.3, 22.4, 2, "85% Br 4p"], [11.0, 18.3, 2, "89% Br 4p"], [12.0, 26.5, 2, "47% Br 4p, 27% C 2p"], [12.5, 30.6, 2, "55% C 2p"], [14.1, 26.6, 2, "58% C 2p, 38% H 1s"], [14.5, 25.8, 2, "55% C 2p, 30% H 1s"], [14.9, 24.0, 2, "55% C 2p, 31% H 1s"], [15.2, 24.4, 2, "55% C 2p, 28% H 1s"], [15.9, 29.5, 2, "39% C 2p, 21% Br 4p"], [22.6, 34.9, 2, "50% C 2s, 33% H 1s"], [23.2, 32.1, 2, "44% C 2s, 28% H 1s"], [24.2, 15.6, 2, "71% Br 4s"], [187.7, 296.3, 2, "99% B 1s", "DFT's"], [279.1, 435.4, 4, "99% C 1s", "DFT's"]], "BEB_cross_section_Å²": {"12 eV": 0.396, "15 eV": 1.82, "20 eV": 4.95, "30 eV": 9.1, "50 eV": 12.2, "70 eV": 12.6, "100 eV": 12.0, "200 eV": 9.17, "500 eV": 5.23, "1000 eV": 3.13}, "its_peak": {"eV": 67, "Å²": 12.6}, "BEB_rate_coefficient_for_Maxwellian_electrons_m³_per_s": {"kT = 2 eV": 2.8e-16, "kT = 3 eV": 2.5e-15, "kT = 5 eV": 1.7e-14, "kT = 10 eV": 9.1e-14}, "agreement": "Its first level, at 10.32 eV, is 1% above ωB97M-V's vertical ionisation energy without its spin–orbit shift. Its peak is 9% above that on Hartree–Fock's levels, and its rate at kT = 3 eV is 15% above theirs."}, "in_ωB97M-V": {"dipole_moment_D": 1.76, "mean_polarisability_Å³": 9.23}, "atoms_in_ωB97X-D3(BJ)_Å": "B 0.000 0.000 0.000; C 1.123 -0.685 -0.841; H 2.018 -0.074 -0.963; H 0.709 -0.847 -1.847; H 1.392 -1.671 -0.451; C -1.050 -0.770 0.861; H -0.628 -0.853 1.873; H -2.005 -0.251 0.961; H -1.214 -1.790 0.505; Br -0.097 1.933 -0.026", "run_times": ["ωB97X-D3(BJ) relaxations of a neutral species, with its vibrations, and its single points in four functionals and with spin–orbit coupling, and its ions at that structure, its Hartree–Fock orbitals and its dipole in small fields, in PySCF (10 atoms): 383 s on 4 vCPUs (AMD EPYC).", "ωB97X-D3(BJ) single points of a neutral and its cation, with the neutral's Hartree–Fock orbitals and G0W0 levels, in PySCF (10 atoms): 45 s on 4 vCPUs (AMD EPYC)."]}